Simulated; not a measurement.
{"formula": "SnO2", "space_group": "Pa-3", "property": "effective masses", "method": {"name": "r²SCAN without spin–orbit coupling or phonons, as the bare bands' conductivity masses, averaged over each edge's carriers at 300 K", "program": "The DFT code and BoltzTraP2 26.3.1", "known_error": "In our tests against HSE06 with spin–orbit coupling, r²SCAN's mean masses were 8% off for the electrons of 12 semiconductors and 13% off for the holes of nine, which were mostly too light."}, "notes": ["The distance to the next band is the least at one k-point, among the states within 0.1 eV of the edge.", "Coordinates of k are in the reciprocal axes of the conventional cell.", "The remaining notes are on the crystal's structure and ground state.", "The gap of an oxide of Zn, Cd, In or tetravalent Sn in r²SCAN is often half the real one."], "structure": {"cell": {"a": 5.101}, "sites": [["Sn", "4a", 0, 0, 0], ["O", "8c", 0.3397, 0.3397, 0.3397]], "relaxed_in": "r²SCAN", "starting_structure": "a calculated one from the Materials Project"}, "values": {"electron_mass_mₑ": 0.18, "electron_density_of_states_mass_mₑ": 0.18, "effective_density_of_conduction_states_at_300_K_per_cm3": 1.9e+18, "conduction_bottom_at": "Γ", "distance_to_the_next_conduction_band_eV": "over 5", "hole_mass_mₑ": 2.9, "hole_density_of_states_mass_mₑ": 15, "effective_density_of_valence_states_at_300_K_per_cm3": 1.5e+21, "valence_top_at": "near k = (0.36, 0, 0.12)", "distance_to_the_next_valence_band_eV": 0.0}, "measured": ["Measured on SnO2 (rutile, P42/mnm): electron mass 0.24 m_e.", "Measured on SnO2 (P42/mnm): electron mass 0.3 m_e (density-of-states)."], "ground_state": {"method": "r²SCAN", "program": "dft", "energy_above_hull_meV_per_atom": 99, "magnetic_order": "none"}, "notes_on_the_results": {"notes": ["Electrons, whose edge lies at Γ: 0.18 mₑ in all directions. Their density-of-states mass, with all bands and valleys, is 0.18 mₑ. At the edge's own wavevector, the next band lies 5.36 eV higher. Among the states within 0.1 eV of the edge, that vertical distance falls to about 5.19 eV.", "The remaining notes are on the crystal's structure and ground state.", "The crystal lies 99 meV per atom above another structure of this formula, one from the Materials Project in space group P4_2/mnm."]}, "run_times": {"this_property": ["r²SCAN single point with band energies, 3 runs (12 atoms, 5×5×5 k-mesh): from 5 s (bands at 35 k-points) to 6 s (bands at 30 k-points) on 4 vCPUs (AMD EPYC), summing to 16 s.", "r²SCAN single point with band energies, 4 runs (12 atoms, 5×5×5 k-mesh): from 5 s to 11 s (both of those: bands at 320 k-points) on 16 vCPUs, summing to 29 s.", "BoltzTraP2, band interpolation and Boltzmann transport (12 atoms, 5 bands, 469 irreducible k-points): 20 s on 4 vCPUs (AMD EPYC).", "Together these used 10 vCPU-minutes."]}}